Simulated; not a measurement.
{"formula": "LaRhSb", "space_group": "Pnma", "property": "electric field gradients and quadrupole couplings", "method": {"name": "r²SCAN", "program": "dft", "known_error": "In our tests on 74 crystals, 83 quadrupole couplings of various elements lay typically 10% from the measured ones, and within 25% four times in five, though small ones can be far off."}, "notes": ["The gradients are for atoms at rest. Vzz is the tensor's principal value of largest size. A coupling is the size of eQVzz/h, for the isotope's tabulated quadrupole moment Q (Stone, IAEA, INDC(NDS)-0833, 2021).", "Spin–orbit coupling is left out, which can move the gradients at and beside Sb. In our tests it moved some heavy elements' by next to nothing, and Bi's in Bi₂Se₃ by over half."], "caution": "Some of these results are doubtful; see the notes after them.", "values": {"sites": {"La": {"Vzz_1e21_V_per_m2": 3.02, "asymmetry": 0.03, "isotope": "139La", "quadrupole_coupling_size_MHz": 15.0, "highest_NQR_line_MHz": 3.22}, "Rh": {"Vzz_1e21_V_per_m2": 4.46, "asymmetry": 0.71}, "Sb": {"Vzz_1e21_V_per_m2": 6.42, "asymmetry": 0.16, "Vzz_axis": "at 77° to its shortest bond (to Rh)", "isotope": "121Sb", "quadrupole_coupling_size_MHz": 84.3, "highest_NQR_line_MHz": 25.2}}}, "structure": {"cell": {"a": 7.614, "b": 4.686, "c": 7.905}, "sites": [["La", "4c", 0.0177, 0.25, 0.1972], ["Rh", "4c", 0.3066, 0.25, 0.9142], ["Sb", "4c", 0.1842, 0.25, 0.5889]], "relaxed_in": "r²SCAN", "starting_structure": "a calculated one from the Materials Project"}, "ground_state": {"method": "r²SCAN", "program": "dft", "energy_above_hull_meV_per_atom": 0, "magnetic_order": "none"}, "notes_on_the_results": {"notes": ["By Löwdin's projections, Sb's p orbital along the axis of Vzz holds 1.16 electrons, and the two across it 1.20 each on average. These counts move charge from anions to cations, so they compare only between sites with like neighbours, and to about 0.03 electron. In our tests an imbalance of under 0.2 electron followed the gradient poorly.", "At La and Rh, a coarser mesh of k-points may change the gradient by up to a quarter, or by 0.04 × 10²¹ V/m² where it is small.", "The remaining notes are on the crystal's structure and ground state.", "Learned potentials relaxed some other structures of this formula and put them higher, and DFT didn't calculate them, so one may still be lower."]}, "run_times": {"this_property": ["r²SCAN single point with electric field gradients, 2 runs (12 atoms): 13 s (320 k-points) and 19 s (648 k-points) on 16 vCPUs (AMD EPYC).", "r²SCAN single point (12 atoms, 320 k-points): 20 s on 16 vCPUs (AMD EPYC).", "Together these used 14 vCPU-minutes."]}}